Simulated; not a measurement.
{"material": "amorphous SiO₂/largely crystalline HfO₂ with an oxide layer of 50% Sm and 50% Sr", "family": "dipole layers between amorphous silica and largely crystalline hafnia", "design": {"dopant": "Sm", "codopant": "Sr", "share": 50}, "added_cations_1e14_per_cm2": {"Sm": 3.63, "Sr": 3.63}, "method": "Learned potentials made this structure. NEP89 quenched the two films, and PET-MAD relaxed them, and then, with every mass set to 25 u, melted the middle of the stack at 5000 K, held it at 3200 K for 4.5 ps, cooled it to 1400 K in 9 ps and then to 100 K, and relaxed it. r²SCAN in our DFT code at 500 eV (PAW, Γ point, dipole correction) then relaxed it for up to 12 steps, towards 0.12 eV/Å. Atoms tagged 0 stayed where the potentials put them, and those tagged 2 moved as one body. The undoped stacks' and crystalline oxides' values were calculated beforehand in our DFT code, with the same PAW files. A threshold shift is the vacuum step of a blank, which is the same stack with a layer of HfO₂, less this stack's. The learned potential is poor for open 4f shells, so it melted Y in place of Sm, and only the DFT relaxation tells the two apart. There Sm is trivalent, with its 4f electrons held in the core, so their levels are left out of the gap.", "check_against_measurements": "This method missed its check: for six elements, differences between mean shifts were 0.32 V off, where 0.25 was allowed and predicting no change gives 0.44. That supports a large change's direction, and not its size. The other quantities are unchecked. No measured shift was compared for Sm. Measured with Sr alone, in other stacks: the most negative of five caps of unknown dose (Kirsch et al., Applied Physics Letters, 2008), whose shifts were 0.25 to 0.6 V in size (Sivasubramani et al., VLSI Symposium 2007).", "limits": "There is no silicon channel, gate metal or fixed charge, and the layer was put at the interface by hand. The potentials have no explicit long-range electrostatics. PET-MAD's energies favour large dipoles more than r²SCAN's do, so it probably exaggerates differences between layers. The slab's free faces can set its gap. The melt's height is fixed by an assumed volume for each oxide, which the added thickness mostly repeats.", "note": "This is one small glass. Its step scatters from glass to glass by 0.6 to 1.2 V, depending on the layer, so only the mean of many is a prediction. A state's shares are as our DFT code divides it among the atoms, and another division would give other shares.", "caution": "Some of these results are doubtful; see the notes after them.", "zero_of_the_shifts": "The blank only adds HfO₂ to HfO₂, which should shift nothing, yet its vacuum step lies 0.26 ± 0.05 V from that of the stack with no layer, for an unknown cause. So the zero of these shifts is unsure by about that much, and those from the blank were mostly more negative than the measured ones.", "threshold_shift_of_all_cells_V": {"mean": -0.923, "standard_error": 0.067, "cells": 128, "mean_from_the_stack_with_no_layer": -0.659}, "r2SCAN": {"vacuum_step_hafnia_less_silica_eV": -1.358, "slab_gap_eV": 3.558, "highest_filled_state_shares": {"Si": 0.05, "O": 0.94, "Hf": 0.0, "Sr": 0.01, "Sm": 0.0}, "lowest_empty_state_shares": {"Si": 0.0, "O": 0.39, "Hf": 0.61, "Sr": 0.0, "Sm": 0.0}, "threshold_shift_V": -0.617, "largest_force_left_eV_per_angstrom": 0.081, "dopants": {"Sm": {"effective_coordination_number": 5.69, "oxygen_bond_angstrom": 2.354, "share_of_its_oxygens_on_Si": 0.67, "share_of_its_oxygens_on_Hf": 0.43}, "Sr": {"effective_coordination_number": 5.93, "oxygen_bond_angstrom": 2.581, "share_of_its_oxygens_on_Si": 0.55, "share_of_its_oxygens_on_Hf": 0.59}}, "Si_O_Si_bridges": 40, "oxygens_on_one_Si": 16, "O_O_bonds": 0}, "structure_from_the_learned_potentials": {"cell_angstrom": [10.5, 10.5, 29.0], "elements": "Si Si O O O Si O Si Si O O Si O O Si O O O O O O Si O O Si Si Si Si O O O Si O O O O Si O Si O O O O O Si O O O Si O O Si O Si O O Si O O O Si O Si O O O O O Si O Si O O O O Hf O Hf O Hf O O Hf O Hf Hf O O Hf O O O Hf O Hf O Hf O O O Hf O Hf O Hf Hf O Hf O O O O O O O O O O O O Hf O O O O Hf Hf O O Hf O O O Hf Hf Hf O Hf O O Hf O O O Sr O O O O O O Sm Sm Sm Sm Sr Sr O O O O Sr", "tags": "011011000100011110110110101111011001110111111100100100111010000011000100212111112222122221121212211111221112212111212121221212121222212221112211111111111111111111", "positions_angstrom": [[5.265, 9.789, 6.121], [7.5, 5.8, 9.214], [2.314, 4.032, 12.912], [4.364, 3.748, 6.526], [8.657, 5.313, 10.307], [2.045, 5.5, 12.152], [2.082, 4.79, 7.177], [4.171, 7.804, 8.135], [0.012, 1.104, 6.848], [5.615, 10.296, 14.632], [4.382, 6.175, 7.854], [0.307, 8.926, 5.857], [2.952, 1.602, 7.331], [1.3, 1.676, 12.045], [9.092, 9.19, 10.996], [6.721, 1.521, 12.532], [9.374, 1.84, 13.082], [5.263, 8.869, 7.499], [9.948, 3.011, 10.827], [7.522, 9.194, 11.148], [6.665, 4.502, 8.647], [5.34, 8.735, 14.531], [1.818, 2.922, 9.08], [0.81, 10.486, 5.96], [2.552, 2.384, 12.803], [8.231, 9.89, 6.094], [9.585, 9.11, 13.751], [7.8, 7.066, 14.945], [3.993, 2.07, 12.121], [8.343, 10.13, 13.796], [0.596, 0.721, 8.346], [10.2, 1.661, 11.662], [7.095, 10.108, 17.918], [3.448, 6.298, 5.485], [4.139, 8.991, 5.195], [9.766, 0.231, 11.02], [3.302, 9.586, 10.603], [7.611, 2.038, 9.544], [2.056, 1.378, 8.664], [3.422, 6.15, 11.67], [9.486, 8.403, 9.619], [1.468, 6.469, 13.4], [9.197, 7.968, 14.886], [4.788, 9.727, 11.176], [10.083, 4.524, 10.264], [2.256, 9.124, 11.731], [1.498, 8.148, 5.066], [10.365, 4.466, 8.653], [7.905, 1.187, 13.596], [6.758, 9.815, 5.435], [2.825, 8.132, 7.276], [6.465, 3.1, 9.457], [8.307, 6.558, 7.946], [2.994, 7.885, 5.669], [3.747, 8.194, 9.645], [2.823, 0.332, 9.653], [5.523, 2.657, 12.359], [8.932, 0.849, 6.485], [7.411, 7.164, 16.528], [9.318, 9.075, 5.167], [3.603, 5.219, 6.746], [0.397, 2.699, 6.738], [4.455, 2.186, 7.133], [5.073, 0.924, 6.296], [5.843, 3.443, 10.963], [0.808, 5.262, 11.08], [5.297, 2.321, 8.532], [10.45, 8.149, 7.275], [1.056, 3.74, 7.846], [6.588, 7.731, 14.026], [9.045, 8.014, 8.104], [8.076, 9.159, 7.527], [2.078, 5.697, 23.875], [4.12, 8.257, 13.584], [9.073, 5.697, 23.871], [2.132, 8.332, 17.614], [2.075, 8.146, 15.679], [3.702, 5.871, 19.717], [2.121, 7.118, 19.855], [7.172, 0.39, 19.719], [9.066, 2.888, 23.931], [2.072, 0.447, 23.881], [0.324, 1.739, 23.509], [0.328, 0.485, 21.925], [9.083, 3.5, 18.378], [9.08, 9.576, 22.411], [9.078, 0.448, 23.882], [0.324, 3.211, 22.122], [3.825, 6.987, 23.507], [5.375, 2.534, 16.682], [7.22, 4.679, 18.116], [5.575, 8.137, 23.934], [7.378, 5.868, 19.868], [5.571, 0.446, 23.867], [2.069, 8.362, 13.628], [7.333, 0.48, 21.924], [2.076, 4.324, 22.403], [8.997, 4.532, 20.242], [3.837, 4.16, 18.457], [2.04, 9.717, 20.328], [5.696, 3.277, 18.607], [5.58, 9.711, 20.336], [9.071, 4.322, 22.405], [7.311, 5.733, 21.925], [0.331, 6.196, 19.712], [3.788, 0.139, 19.784], [0.032, 2.11, 18.615], [5.568, 4.327, 22.407], [2.078, 2.889, 23.932], [8.938, 7.084, 19.65], [2.075, 8.139, 23.933], [2.053, 4.582, 20.241], [0.7, 9.897, 17.951], [2.365, 1.621, 19.455], [7.33, 8.457, 22.122], [5.241, 1.459, 19.236], [5.571, 5.695, 23.885], [9.096, 10.156, 20.063], [3.813, 0.478, 21.92], [7.603, 2.25, 19.026], [5.576, 9.568, 22.404], [5.568, 2.887, 23.932], [0.302, 4.704, 18.358], [3.826, 8.454, 22.114], [3.655, 9.843, 17.956], [3.82, 1.738, 23.501], [1.883, 3.352, 18.543], [3.822, 3.201, 22.106], [5.639, 4.479, 20.312], [7.325, 6.986, 23.509], [0.328, 8.457, 22.112], [0.33, 5.734, 21.92], [7.318, 3.207, 22.112], [0.519, 0.401, 19.644], [0.328, 6.991, 23.503], [2.077, 9.575, 22.405], [3.83, 5.73, 21.923], [5.442, 6.748, 17.123], [1.921, 3.456, 16.543], [0.467, 7.168, 17.825], [7.321, 1.741, 23.503], [9.08, 8.137, 23.934], [5.281, 5.197, 15.971], [5.682, 6.787, 19.177], [9.034, 8.658, 17.737], [3.509, 6.749, 17.801], [9.225, 3.626, 16.42], [6.45, 6.792, 9.918], [5.494, 3.507, 13.75], [5.027, 8.39, 16.101], [2.593, 1.956, 14.363], [5.209, 7.498, 11.487], [7.159, 3.87, 15.427], [3.837, 3.563, 15.4], [5.428, 0.222, 16.731], [0.25, 5.633, 15.857], [6.488, 0.002, 9.555], [0.519, 9.726, 14.162], [7.71, 1.818, 15.042], [9.77, 8.42, 12.296], [8.218, 5.584, 14.56], [0.333, 1.66, 15.422]]}, "structure_after_r2SCAN": {"cell_angstrom": [10.5, 10.5, 29.0], "elements": "Si Si O O O Si O Si Si O O Si O O Si O O O O O O Si O O Si Si Si Si O O O Si O O O O Si O Si O O O O O Si O O O Si O O Si O Si O O Si O O O Si O Si O O O O O Si O Si O O O O Hf O Hf O Hf O O Hf O Hf Hf O O Hf O O O Hf O Hf O Hf O O O Hf O Hf O Hf Hf O Hf O O O O O O O O O O O O Hf O O O O Hf Hf O O Hf O O O Hf Hf Hf O Hf O O Hf O O O Sr O O O O O O Sm Sm Sm Sm Sr Sr O O O O Sr", "tags": "011011000100011110110110101111011001110111111100100100111010000011000100212111112222122221121212211111221112212111212121221212121222212221112211111111111111111111", "positions_angstrom": [[5.265, 9.789, 6.121], [7.477, 5.815, 9.177], [2.181, 4.046, 12.928], [4.364, 3.748, 6.526], [8.61, 5.346, 10.296], [1.948, 5.512, 12.124], [2.082, 4.79, 7.177], [4.171, 7.804, 8.135], [0.012, 1.104, 6.848], [5.282, 10.518, 14.156], [4.382, 6.175, 7.854], [0.307, 8.926, 5.857], [2.952, 1.602, 7.331], [1.082, 1.694, 12.16], [9.019, 9.214, 10.957], [6.507, 1.622, 12.381], [9.09, 1.959, 13.07], [5.263, 8.869, 7.499], [9.862, 3.048, 10.824], [7.449, 9.15, 11.089], [6.665, 4.502, 8.647], [5.07, 8.964, 14.272], [1.811, 2.92, 9.082], [0.81, 10.486, 5.96], [2.399, 2.377, 12.812], [8.231, 9.89, 6.094], [9.412, 9.289, 13.676], [7.563, 7.303, 14.758], [3.776, 2.092, 11.998], [8.11, 10.228, 13.669], [0.596, 0.721, 8.346], [10.0, 1.716, 11.698], [6.806, 10.44, 17.595], [3.448, 6.298, 5.485], [4.139, 8.991, 5.195], [9.612, 0.282, 11.037], [3.254, 9.584, 10.573], [7.556, 2.073, 9.643], [2.056, 1.378, 8.664], [3.338, 6.108, 11.648], [9.487, 8.423, 9.614], [1.347, 6.485, 13.353], [8.992, 8.169, 14.808], [4.71, 9.721, 11.217], [10.022, 4.542, 10.241], [2.094, 9.172, 11.595], [1.498, 8.148, 5.066], [10.365, 4.466, 8.653], [7.612, 1.27, 13.518], [6.758, 9.815, 5.435], [2.825, 8.132, 7.276], [6.418, 3.127, 9.458], [8.307, 6.558, 7.946], [2.994, 7.885, 5.669], [3.722, 8.209, 9.629], [2.859, 0.357, 9.63], [5.287, 2.724, 12.221], [8.932, 0.849, 6.485], [7.156, 7.392, 16.327], [9.318, 9.075, 5.167], [3.603, 5.219, 6.746], [0.397, 2.699, 6.738], [4.455, 2.186, 7.133], [5.073, 0.924, 6.296], [5.644, 3.531, 10.86], [0.729, 5.28, 11.06], [5.297, 2.321, 8.532], [10.45, 8.149, 7.275], [1.056, 3.74, 7.846], [6.359, 7.966, 13.822], [9.045, 8.014, 8.104], [8.076, 9.159, 7.527], [1.733, 6.038, 23.547], [3.834, 8.291, 13.493], [8.729, 6.038, 23.544], [1.813, 8.623, 17.419], [1.816, 8.343, 15.495], [3.392, 6.188, 19.394], [1.806, 7.447, 19.514], [6.832, 0.696, 19.385], [8.722, 3.229, 23.603], [1.728, 0.788, 23.553], [-0.02, 2.08, 23.181], [-0.016, 0.826, 21.598], [8.753, 3.797, 18.093], [8.736, 9.917, 22.084], [8.734, 0.789, 23.555], [-0.021, 3.552, 21.795], [3.481, 7.328, 23.179], [5.074, 3.006, 16.417], [6.912, 4.979, 17.814], [5.231, 8.478, 23.606], [7.063, 6.198, 19.554], [5.226, 0.787, 23.54], [1.818, 8.444, 13.478], [6.989, 0.821, 21.597], [1.732, 4.665, 22.076], [8.669, 4.867, 19.94], [3.495, 4.481, 18.14], [1.702, 10.024, 19.982], [5.378, 3.599, 18.342], [5.24, 10.028, 20.012], [8.726, 4.663, 22.078], [6.967, 6.074, 21.597], [-0.009, 6.518, 19.406], [3.464, 0.45, 19.427], [-0.292, 2.436, 18.372], [5.224, 4.668, 22.08], [1.733, 3.23, 23.604], [8.601, 7.415, 19.357], [1.731, 8.48, 23.605], [1.707, 4.928, 19.933], [0.368, 10.284, 17.575], [2.041, 1.934, 19.139], [6.986, 8.798, 21.794], [4.918, 1.762, 18.882], [5.226, 6.036, 23.558], [8.77, 10.464, 19.749], [3.469, 0.819, 21.592], [7.27, 2.573, 18.763], [5.232, 9.909, 22.076], [5.224, 3.228, 23.604], [-0.05, 5.028, 18.057], [3.482, 8.794, 21.787], [3.31, 10.152, 17.628], [3.476, 2.078, 23.173], [1.541, 3.675, 18.279], [3.478, 3.542, 21.779], [5.281, 4.824, 19.999], [6.98, 7.327, 23.181], [-0.016, 8.798, 21.784], [-0.014, 6.075, 21.592], [6.974, 3.548, 21.785], [0.187, 0.712, 19.326], [-0.016, 7.332, 23.175], [1.733, 9.916, 22.078], [3.485, 6.071, 21.596], [5.146, 7.103, 16.847], [1.525, 3.747, 16.291], [0.119, 7.502, 17.567], [6.977, 2.082, 23.175], [8.736, 8.478, 23.607], [5.04, 5.638, 15.6], [5.362, 7.119, 18.901], [8.717, 8.984, 17.436], [3.212, 7.047, 17.492], [8.941, 3.795, 16.145], [6.412, 6.827, 9.802], [5.233, 3.656, 13.541], [4.852, 8.773, 15.875], [2.54, 1.991, 14.373], [5.226, 7.468, 11.497], [6.868, 4.098, 15.175], [3.458, 4.078, 15.136], [5.192, 0.683, 16.266], [-0.083, 5.84, 15.597], [6.399, 0.05, 9.583], [0.321, 9.945, 14.058], [7.222, 1.828, 14.966], [9.695, 8.486, 12.288], [7.988, 5.855, 14.279], [0.248, 1.702, 15.431]]}, "notes_on_the_results": {"known_limit": "Where our DFT code holds a lanthanide's 4f shell in the core, it uses pslibrary's PAW files with an added f projector. That projector was set by agreement with VASP, so a repeat in VASP isn't wholly independent. "}, "run_times": ["melt and quench of 2 cells with the learned potential PET-MAD, 64 runs (162 atoms): 2,085 to 5,682 s each on 4 vCPUs (AMD EPYC, Intel Xeon).", "r²SCAN relaxation in our DFT code, 128 runs (162 atoms): 158 to 825 s each on 16 vCPUs (AMD EPYC, Intel Xeon).", "HSE06 single point in our DFT code, 4 runs (162 atoms): 717 to 1,024 s each on 16 vCPUs (Intel Xeon)."]}